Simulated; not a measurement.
{"formula": "Ba2YInTe5", "space_group": "Cmc2_1", "property": "an insulator's quasiparticle gap, with spin–orbit coupling", "method": {"name": "G₀W₀ with spin–orbit coupling, starting from the crystal as relaxed in r²SCAN+rVV10", "program": "dft", "run_in": "G₀W₀ with spin–orbit coupling", "as_run": ["G₀W₀ from r²SCAN, by the DFT code, on the structure that r²SCAN+rVV10 relaxed in the DFT code, with the screening's full dependence on frequency and without phonons. Each band edge is then moved as spin–orbit coupling moves it in r²SCAN."], "by_quantity": ["band gap, least direct gap: G₀W₀ from r²SCAN, plus r²SCAN's shift by spin–orbit coupling"], "in_general": "One step of many-body perturbation theory corrects the band edges, usually r²SCAN's. With elements beyond Ni, each then moves as spin–orbit coupling moves it in r²SCAN. Excitons and phonons are left out. On 23 heavy-atom crystals it missed measured gaps by 0.2 eV on average and 0.9 at worst, mostly too wide. Beyond those, CsF's was 0.8 too narrow. Copper's filled d levels make gaps about 1 eV too narrow, probably partly because our basis is incomplete. The DFT code calculates the quasiparticle levels, and r²SCAN's with and without the coupling. Our own scripts extrapolate the first in plane waves and k-points, interpolate them onto the crystal's denser bands, and add the coupling's effect.", "caveats": ["No parameter was fitted to measurement, but r²SCAN is G₀W₀'s usual start here because it came nearest to measured gaps in tests, which may have included this crystal."]}, "notes": ["G₀W₀ from r²SCAN, by the DFT code, on the structure that r²SCAN+rVV10 relaxed in the DFT code, with the screening's full dependence on frequency and without phonons. Each band edge is then moved as spin–orbit coupling moves it in r²SCAN."], "structure": {"cell": {"a": 4.545, "b": 20.228, "c": 14.189}, "sites": [["Ba", "4a", 0, 0.1191, 0], ["Ba", "4a", 0, 0.1304, 0.3663], ["Y", "4a", 0, 0.2088, 0.6642], ["In", "4a", 0, 0.444, 0.249], ["Te", "4a", 0, 0.049, 0.6316], ["Te", "4a", 0, 0.2922, 0.0207], ["Te", "4a", 0, 0.3097, 0.3174], ["Te", "4a", 0, 0.3563, 0.681], ["Te", "4a", 0, 0.4956, 0.921]], "relaxed_in": "r²SCAN+rVV10", "starting_structure": "a measured one from the Crystallography Open Database"}, "values": {"band_gap_by_G₀W₀_plus_r²SCAN's_shift_by_spin–orbit_coupling_in_eV": 1.57, "least_direct_gap_by_G₀W₀_plus_r²SCAN's_shift_by_spin–orbit_coupling_in_eV": 1.57, "excess_of_the_least_direct_gap_over_the_band_gap_by_G₀W₀_plus_r²SCAN's_shift_by_spin–orbit_coupling_in_eV": 0}, "notes_on_the_results": {"notes": ["Band gap in G₀W₀, with spin–orbit coupling: 1.57 eV, direct, at Γ. Without the coupling the band gap is 1.79 eV. The steps and the error that follow are of that gap.", "In r²SCAN without rVV10, G₀W₀'s two edge states lie 1.07 eV apart. With bare exact exchange in place of r²SCAN's exchange and correlation they would lie 6.3 eV apart, so screening takes back 4.5 eV. The quasiparticles' weights Z are 0.77 at the top and 0.78 at the bottom.", "Convergence: 10 k-points, with the screening and the empty bands cut off at 100 eV, give an unconverged 1.69 eV. Extrapolating the mesh, from 5 and 10 points, changes that by +0.06 eV. Extrapolating the basis, by runs with harder PAW files and cutoffs of up to 260 eV on a coarser mesh, and by a remainder that is fitted to higher cutoffs in small cells, changes it by +0.05 eV. The numerical error is about ±0.07 eV, mostly from the k-mesh."], "on_the_method": {"caveats": ["The numerical error is about ±0.07 eV, mostly from the k-mesh."], "uncertainty_of_the_calculation": {"band gap": "0.07 eV"}}}, "run_times": {"this_calculation": ["G₀W₀@r²SCAN quasiparticle energies with their ground state, 3 runs (18 atoms): from 70 s (3 k-points, 1,725 bands, 105 eV screening cutoff) to 3.4 min (10 k-points, 1,605 bands, 100 eV screening cutoff) on 16 vCPUs, summing to 6.0 min.", "G₀W₀@r²SCAN quasiparticle energies with their ground state (18 atoms, 3 k-points, 1,605 bands, 100 eV screening cutoff): 2.5 min on 4 vCPUs (AMD EPYC).", "G₀W₀@r²SCAN quasiparticle energies with their ground state, 2 runs (18 atoms, 3 k-points): 2.5 min (3,271 bands, 165 eV screening cutoff) and 11 min (6,341 bands, 260 eV screening cutoff) on 60 vCPUs (AMD EPYC).", "r²SCAN+rVV10 single point with band energies, 2 runs (18 atoms, 20 k-points, bands at 1 k-point): 19 to 21 s each on 4 vCPUs (AMD EPYC).", "r²SCAN single point, 2 runs (18 atoms): 39 s (20 k-points) and 40 s (81 k-points) on 4 vCPUs.", "r²SCAN single point with band energies, 3 runs (18 atoms, 20 k-points): from 23 s (bands at 1 k-point) to 62 s (bands at 4 k-points) on 4 vCPUs, summing to 2.1 min.", "r²SCAN+SOC single point with band energies (18 atoms, 20 k-points, with a search for the band edges over many further k-points): 3.0 min on 16 vCPUs (Intel Xeon).", "Together these used 16 vCPU-hours."]}}